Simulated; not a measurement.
{"formula": "Zr2Ti3Cu2", "space_group": "R3m", "property": "orbital make-up of the electronic states", "method": {"name": "r²SCAN, with Löwdin's projections of the states", "program": "our DFT code", "known_error": "In our tests on 61 crystals, our DFT code and VASP agreed within 0.05 eV on a centre and 1 point on a share nine times in ten, but another choice of orbitals often changes a share by 10 to 60% of itself, and typically moves a centre by 0.1 eV, or by 0.3 for an early metal's d and 0.7 for a metal's p."}, "notes": ["Our DFT code projects the states on free atoms' orbitals, made orthogonal by Löwdin's method, and our own script averages over energy, so counts and shares are approximate.", "A shell's centre is the mean energy of the middle 80% of its filled states, over all its element's atoms, and its marks are the means around their 10% and 90% points. Its count includes its share of the bonds, so a formally empty shell has one too.", "Energies are from the Fermi level, and states are counted down to −12 eV, or −17 for Zr 4d and Ti 3d. A shell may have gaps between its marks, so its centre is a mean and needn't be a level. Weight in a distant band can pull a mark far out, and the centre too.", "Densities of states are of both spins, and are converged to about 5%, except beside narrow peaks and in dips. Those at the Fermi level are averaged over about 0.1 eV, so beside a steep edge they take in its tail.", "The rest of the states lies in shells that aren't named, such as most elements' outer s, or in no orbital, as between the atoms. Most metals' empty p shells aren't projected on, so their neighbours' counts and shares take in part of that weight.", "The remaining notes are on the crystal's structure and ground state.", "r²SCAN can give a metal moments that are too large, or that the real one lacks, and can choose the wrong order."], "values": {"filled_shells": {"Zr 4d": {"electrons_per_atom": 3.3, "centre_eV": -1.84, "lower_mark_eV": -4.1, "upper_mark_eV": -0.3}, "Ti 3d": {"electrons_per_atom": 2.9, "centre_eV": -1.38, "lower_mark_eV": -3.3, "upper_mark_eV": -0.3}, "Cu 3d": {"electrons_per_atom": 9.6, "centre_eV": -3.44, "lower_mark_eV": -3.9, "upper_mark_eV": -2.5}}, "states_at_the_fermi_level_per_eV_per_atom": 0.67, "mean_states_per_eV_per_atom_in_ranges_from_the_fermi_level": {"−1.5 to 0 eV": 1.04, "−0.3 to 0 eV": 0.81, "0 to 0.3 eV": 0.8, "0 to 1.5 eV": 1.23}, "shares_at_the_fermi_level_percent": {"Ti 3d": 46, "Zr 4d": 32, "Cu 3d": 6, "the rest": 16}, "states_at_the_fermi_level_per_eV_per_atom_of_its_element": {"Zr 4d": 0.74, "Ti 3d": 0.71, "Cu 3d": 0.14}}, "structure": {"cell": {"a": 4.593, "c": 19.922}, "sites": [["Zr", "3a", 0, 0, 0], ["Zr", "3a", 0, 0, 0.4332], ["Ti", "3a", 0, 0, 0.169], ["Ti", "3a", 0, 0, 0.5795], ["Ti", "3a", 0, 0, 0.8503], ["Cu", "3a", 0, 0, 0.2931], ["Cu", "3a", 0, 0, 0.7191]], "relaxed_in": "r²SCAN", "starting_structure": "a calculated one from the Open Quantum Materials Database"}, "ground_state": {"method": "r²SCAN", "program": "our DFT code", "energy_above_hull_meV_per_atom": 75, "magnetic_order": "antiferromagnetic"}, "notes_on_the_results": {"notes": ["Within 1.5 eV of the Fermi level the density of states, per eV and atom and averaged over about 0.1 eV, is highest (1.57) at +1.30 eV. Within 1.5 eV of the Fermi level it is lowest (0.64) at −0.05 eV."]}, "run_times": {"this_property": ["Our DFT code, r²SCAN single point with density of states (14 atoms, 9×9×9 k-mesh, 17×17×17 k-mesh for the density of states, spin-polarised): 3.3 min on 16 vCPUs (AMD EPYC)."]}}